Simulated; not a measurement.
{"formula": "Ca2GaAl", "space_group": "Cmcm", "property": "electric field gradients and quadrupole couplings", "method": {"name": "r²SCAN", "program": "dft", "known_error": "In our tests on 74 crystals, 83 quadrupole couplings of various elements lay typically 10% from the measured ones, and within 25% four times in five, though small ones can be far off."}, "notes": ["The gradients are for atoms at rest. Vzz is the tensor's principal value of largest size. A coupling is the size of eQVzz/h, for the isotope's tabulated quadrupole moment Q (Stone, IAEA, INDC(NDS)-0833, 2021)."], "caution": "Some of these results are doubtful; see the notes after them.", "structure": {"cell": {"a": 9.277, "b": 7.647, "c": 5.544}, "sites": [["Ca", "8g", 0.1806, 0.3502, 0.25], ["Ga", "4c", 0, 0.6994, 0.25], ["Al", "4a", 0, 0, 0]], "relaxed_in": "r²SCAN", "starting_structure": "a calculated one from the Alexandria database"}, "values": {"sites": {"Ca": {"Vzz_1e21_V_per_m2": -1.62, "asymmetry": 0.43, "isotope": "43Ca", "quadrupole_coupling_size_MHz": 1.6, "highest_NQR_line_MHz": 0.335}, "Ga": {"Vzz_1e21_V_per_m2": -5.32, "asymmetry": 0.47, "isotope": "69Ga", "quadrupole_coupling_size_MHz": 22.0, "highest_NQR_line_MHz": 11.4}, "Al": {"Vzz_1e21_V_per_m2": -0.81, "asymmetry": 0.74, "Vzz_axis": "at 22° to its shortest bond (to Ga)", "isotope": "27Al", "quadrupole_coupling_size_MHz": 2.88, "highest_NQR_line_MHz": 0.796}}}, "ground_state": {"method": "r²SCAN", "program": "dft", "energy_above_hull_meV_per_atom": 19, "magnetic_order": "none"}, "notes_on_the_results": {"notes": ["By Löwdin's projections, Al's p orbital along the axis of Vzz holds 0.77 electrons, and the two across it 0.81 each on average. These counts move charge from anions to cations, so they compare only between sites with like neighbours, and to about 0.03 electron. In our tests an imbalance of under 0.2 electron followed the gradient poorly.", "At Ca and Ga, a coarser mesh of k-points may change the gradient by up to a quarter, or by 0.04 × 10²¹ V/m² where it is small."]}, "run_times": {"this_property": ["r²SCAN single point with electric field gradients, 2 runs (8 atoms): 8 s (972 k-points) and 30 s (2,156 k-points) on 16 vCPUs (AMD EPYC).", "r²SCAN single point (8 atoms, 448 k-points): 23 s on 4 vCPUs (AMD EPYC).", "Together these used 12 vCPU-minutes."]}}